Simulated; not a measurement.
{"formula": "YCd4O(BO3)3", "space_group": "Cm", "property": "surface energy and band edges", "of": {"face": "(0 0 1)", "terminations": ["2 O, with Y at 0.36 Å beneath it as cut", "2 O, with B at 0.21 Å beneath it as cut"]}, "method": {"name": "r²SCAN on a slab", "program": "dft"}, "notes": ["The slab's two sides differ, so its energy and stress are their means, and any pair of numbers is in the order of the terminations.", "The slab is bare and stoichiometric. A learned potential (PET-OMat) chose its cut.", "The remaining notes are on the crystal's structure and ground state.", "The gap in r²SCAN is typically 20 to 30% too narrow, by our tests."], "caution": "Some of these results are doubtful; see the notes after them.", "values": {"mean_surface_energy_J_per_m2": null, "ionisation_energy_eV": null, "electron_affinity_eV": null}, "structure": {"cell": {"a": 7.924, "b": 15.726, "c": 3.491, "beta": 99.99}, "sites": [["Y", "2a", 0.0006, 0, -0.0041], ["Cd", "4b", 0.1401, 0.3882, 0.3351], ["Cd", "4b", 0.2615, 0.184, 0.6337], ["B", "2a", 0.3693, 0, 0.7062], ["B", "4b", 0.4513, 0.3039, 0.0868], ["O", "2a", 0.195, 0, 0.5832], ["O", "2a", 0.8236, 0, 0.4231], ["O", "4b", 0.0879, 0.1417, 0.0681], ["O", "4b", 0.2901, 0.324, 0.8919], ["O", "4b", 0.4556, 0.0763, 0.7671], ["O", "4b", 0.476, 0.2323, 0.3129]], "relaxed_in": "r²SCAN", "starting_structure": "a measured one from the Crystallography Open Database", "slab": {"atoms": 90, "thickness_A": 17.2, "surface_cell": {"a": 7.92, "b": 8.8, "gamma": 63.3}}}, "ground_state": {"method": "r²SCAN", "program": "dft", "energy_above_hull_meV_per_atom": 5, "magnetic_order": "none"}, "notes_on_the_results": {"notes": ["As cut, the slab has an electric field inside, from a polar cut or from charge that passes between its sides, and it wasn't relaxed. Another termination of this face needn't have one. Such a field tilts a slab's levels, and makes its energy depend on its thickness. So its figures are unreliable, and none is given as a value.", "The cut breaks 12.8 Cd–O (2.32 to 2.37 Å) and 3.2 Y–O (2.23 to 2.28 Å) bonds per nm², besides 3.2 Cd–O (2.77 Å) contacts, for the two new faces together."], "on_the_method": {"known_error": "None applies, since it gives no value."}}, "run_times": {"this_property": ["The learned potential PET-OMat, first guess at the structure, which DFT may not use (18 atoms): 16 s on 4 vCPUs (AMD EPYC).", "The learned potential PET-OMat, screening and relaxations of candidate slabs, 5 runs (at most 128 atoms): from 2.1 min (1 face) to 8.7 min (12 faces) on 16 vCPUs (AMD EPYC), summing to 28 min.", "r²SCAN single point, 12 runs: from 14 s (36 atoms, 18 k-points, cell with vacuum) to 5.7 min (108 atoms, 42 k-points, cell with vacuum) on 16 vCPUs (AMD EPYC), summing to 19 min.", "r²SCAN single point, 6 runs: from 19 s (18 atoms, 63 k-points) to 29 s (18 atoms, 81 k-points) on 4 vCPUs (AMD EPYC), summing to 2.4 min.", "r²SCAN relaxation in a fixed cell, 2 runs (15 k-points, cell with vacuum): 34 s (36 atoms, 7 steps) and 51 s (54 atoms, 9 steps) on 16 vCPUs (AMD EPYC).", "r²SCAN single point with band energies (54 atoms, 18 k-points, bands at 38 k-points, cell with vacuum): 73 s on 16 vCPUs (AMD EPYC).", "r²SCAN single point with band energies, 2 runs (18 atoms, bands at 1 k-point): 16 s (45 k-points) and 18 s (48 k-points) on 4 vCPUs (AMD EPYC).", "HSE06 single point with band energies (18 atoms, 48 k-points, bands at 1 k-point): 16 s on 16 vCPUs (AMD EPYC).", "HSE06 single point (36 atoms, 8 k-points, cell with vacuum): 64 s on 16 vCPUs (AMD EPYC).", "Together these used 14 vCPU-hours.", "These runs were for 5 cuts of its faces together."]}}